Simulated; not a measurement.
{"formula": "Mg2Ir3Ge", "space_group": "R-3m", "property": "plasma frequency and Fermi velocity", "method": {"name": "r²SCAN", "program": "The DFT code and BoltzTraP2 26.3.1", "known_error": "In our tests on 28 metals, its plasma frequencies missed the measured ones by 13% in the median and were mostly too high, most of all in the magnets Fe and FeSn, at 1.7 and 2.6 times the measured."}, "notes": ["BoltzTraP2 interpolated the bands from 595 irreducible k-points. The sums over the Fermi surface are at 300 K, without spin–orbit coupling. The plasma frequency is Drude's, unscreened. All electrons are taken to have one mean free path λ, which isn't calculated. Correlations that make electrons heavier are left out."], "structure": {"cell": {"a": 5.374, "c": 11.55}, "sites": [["Mg", "6c", 0, 0, 0.3755], ["Ir", "9d", 0.5, 0, 0.5], ["Ge", "3a", 0, 0, 0]], "relaxed_in": "r²SCAN", "starting_structure": "a calculated one from the Alexandria database"}, "values": {"plasma_frequency_eV": 3.64, "rms_fermi_velocity_1e5_m_per_s": 3.19, "resistivity_times_mean_free_path_1e-16_ohm_m2": 13.4, "lowest_plasma_frequency_eV": 3.0, "highest_plasma_frequency_eV": 4.67, "resistivity_times_mean_free_path_along_best_axis_1e-16_ohm_m2": 9.38, "resistivity_times_mean_free_path_along_worst_axis_1e-16_ohm_m2": 17.1}, "ground_state": {"method": "r²SCAN", "program": "dft", "energy_above_hull_meV_per_atom": 75, "magnetic_order": "none"}, "notes_on_the_results": {"notes": ["The plasma frequency is 3.00 eV in the ab plane and 4.67 along c, with a root mean square of 3.64. On their own k-mesh, these sums have 0.80 states per eV and atom at the Fermi level.", "The resistivity times λ is 17.1 × 10⁻¹⁶ Ω m² in the ab plane and 9.38 along c, with a harmonic mean of 13.4.", "The remaining notes are on the crystal's structure and ground state.", "The crystal lies 75 meV per atom above another structure of this formula, one from our own calculations in space group P-3m1."]}, "run_times": {"this_property": ["r²SCAN single point with band energies, 4 runs (6 atoms, 8×8×8 k-mesh): from 6 s (bands at 88 k-points) to 17 s (bands at 320 k-points) on 4 vCPUs (AMD EPYC), summing to 42 s.", "r²SCAN single point with band energies (6 atoms, 8×8×8 k-mesh, bands at 595 k-points): 10 s on 16 vCPUs (Intel Xeon).", "BoltzTraP2, band interpolation and Boltzmann transport, 3 runs (6 atoms, 6 bands): from 5 s (88 irreducible k-points) to 6 s (595 irreducible k-points) on 4 vCPUs (AMD EPYC), summing to 16 s.", "Together these used 6.5 vCPU-minutes."]}}